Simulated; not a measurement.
{"formula": "CaLaO2I", "space_group": "P2_1/m", "property": "orbital make-up of the electronic states", "method": {"name": "r²SCAN+rVV10, with Löwdin's projections of the states", "program": "our DFT code", "known_error": "In our tests on 61 crystals, our DFT code and VASP agreed within 0.05 eV on a centre and 1 point on a share nine times in ten, but another choice of orbitals often changes a share by 10 to 60% of itself, and typically moves a centre by 0.1 eV, or by 0.3 for an early metal's d and 0.7 for a metal's p."}, "notes": ["Our DFT code projects the states on free atoms' orbitals, made orthogonal by Löwdin's method, and our own script averages over energy, so counts and shares are approximate.", "A shell's centre is the mean energy of the middle 80% of its filled states, over all its element's atoms, and its marks are the means around their 10% and 90% points. Its count includes its share of the bonds, so a formally empty shell has one too.", "What a shell has below the lowest energy that is counted, as in the 2s bands of N, O and F, is left out, so its count can be short.", "Energies are from the valence-band top, and states are counted down to −12 eV. A shell may have gaps between its marks, so its centre is a mean and needn't be a level. Weight in a distant band can pull a mark far out, and the centre too.", "The shares of the highest filled and the lowest empty state are means over any states that are degenerate with them. Those within 0.3 eV can differ, since a flatter band nearby can outweigh that state.", "The rest of the states lies in shells that aren't named, such as most elements' outer s, or in no orbital, as between the atoms. Most metals' empty p shells aren't projected on, so their neighbours' counts and shares take in part of that weight.", "The empty d shell of Ca is projected on for the shares, and not for the counts.", "The d shells of Ca and La are wide enough to take in part of the neighbours' states, so their weight in the filled states can be too high.", "The f shell of La is empty in the free atom, so its count is mixed in from other states, and its weight in the filled states depends much on the projection.", "r²SCAN puts the empty f levels of La too low, so their share of the lowest empty states can be too high.", "These states are calculated without spin–orbit coupling, which would split I 5p.", "The remaining notes are on the crystal's structure and ground state.", "The gap in r²SCAN+rVV10 is typically 20 to 30% too narrow, by our tests."], "values": {"filled_shells": {"La 5d": {"electrons_per_atom": 1.4, "centre_eV": -1.75, "lower_mark_eV": -2.8, "upper_mark_eV": -0.7}, "La 4f": {"electrons_per_atom": 0.2, "centre_eV": -0.87, "lower_mark_eV": -2.0, "upper_mark_eV": -0.2}, "O 2p": {"electrons_per_atom": 5.0, "centre_eV": -1.06, "lower_mark_eV": -2.1, "upper_mark_eV": -0.2}, "I 5p": {"electrons_per_atom": 5.5, "centre_eV": -1.49, "lower_mark_eV": -2.4, "upper_mark_eV": -0.5}}, "shares_within_0.3_eV_of_the_valence_band_top_percent": {"O 2p": 76, "I 5p": 13, "La 4f": 3, "La 5d": 2, "Ca 3d": 2, "the rest": 4}, "shares_within_0.3_eV_of_the_conduction_band_bottom_percent": {"La 5d": 42, "La 4f": 17, "Ca 3d": 7, "O 2p": 4, "I 5p": 1, "the rest": 28}, "shares_of_the_highest_filled_state_percent": {"O 2p": 84, "I 5p": 6, "La 5d": 3, "La 4f": 3, "the rest": 4}, "shares_of_the_lowest_empty_state_percent": {"La 5d": 50, "La 4f": 9, "Ca 3d": 7, "O 2p": 5, "I 5p": 1, "the rest": 28}}, "structure": {"cell": {"a": 7.103, "b": 4.276, "c": 8.133, "beta": 103.99}, "sites": [["Ca", "2e", 0.1288, 0.25, 0.4067], ["La", "2e", 0.1562, 0.25, 0.9005], ["O", "2e", 0.9826, 0.25, 0.1143], ["O", "2e", 0.992, 0.25, 0.6306], ["I", "2e", 0.5352, 0.25, 0.2704]], "relaxed_in": "r²SCAN+rVV10", "starting_structure": "a calculated one from the Alexandria database"}, "ground_state": {"method": "r²SCAN+rVV10", "program": "our DFT code", "energy_above_hull_meV_per_atom": 68, "magnetic_order": "none"}, "run_times": {"this_property": ["Our DFT code, r²SCAN+rVV10 single point with density of states, 2 runs (10 atoms, 96 k-points, 728-point k-mesh for the density of states): 31 s each on 16 vCPUs (Intel Xeon).", "Of these, the runs added for the analysis of the shells (methods run: r²SCAN+rVV10) used 8.3 vCPU-minutes.", "Of these, the runs added for the analysis of the band edges (methods run: r²SCAN+rVV10) used 8.3 vCPU-minutes.", "A calculation may also rest on runs that weren't added for it."]}}